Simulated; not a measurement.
{"formula": "CrIr2", "space_group": "Pnma", "property": "altermagnetism and spin splitting", "method": {"name": "r²SCAN", "program": "dft", "known_error": "Its classing of a given order agreed with a second analysis for all 137 antiferromagnets in our tests, so it is as sure as the calculated order and structure."}, "notes": ["The values leave out spin–orbit coupling.", "The remaining notes are on the crystal's structure and ground state.", "r²SCAN puts the magnetic metals Cr, Fe and Co too low in energy beside many of their compounds, so one that has been made can seem unstable, most of all where that element is among its competing phases.", "r²SCAN can give a metal moments that are too large, or that the real one lacks, and can choose the wrong order."], "values": {"is_altermagnet": false, "largest_spin_moment_within_a_sphere_μB": 2.07, "best_other_order_less_best_altermagnet_meV_per_magnetic_atom": -24}, "structure": {"cell": {"a": 4.707, "b": 4.269, "c": 8.119}, "sites": [["Cr", "4c", 0.1676, 0.25, 0.1642], ["Ir", "4c", 0.1606, 0.25, 0.8324], ["Ir", "4c", 0.1642, 0.25, 0.4978]], "relaxed_in": "r²SCAN", "starting_structure": "a calculated one from the Alexandria database"}, "ground_state": {"method": "r²SCAN", "program": "dft", "energy_above_hull_meV_per_atom": 71, "magnetic_order": "antiferromagnetic"}, "notes_on_the_results": {"notes": ["In the calculated order, spins are opposed in all of the Cr–Cr pairs at 2.73 Å and in all at 3.76 Å. The real crystal's pattern can be another.", "It isn't an altermagnet, since an inversion takes one spin's atoms to the other's, which makes the two spins' bands the same at every k-point. Of the orders that were searched, the best altermagnet lies 24 meV per Cr higher. That compares the best order of each sort on the structure and k-points of the search's rougher runs, and so leaves out what each gains by relaxing."]}}